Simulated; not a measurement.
{"formula": "Ra2NpO2(PO4)2", "space_group": "C2/m", "property": "effective masses", "method": {"name": "r²SCAN without spin–orbit coupling or phonons, as the bare bands' conductivity masses, averaged over each edge's carriers at 300 K", "program": "The DFT code and BoltzTraP2 26.3.1"}, "notes": ["A carrier's mass is the harmonic mean over directions.", "The distance to the next band is the least at one k-point, among the states within 0.1 eV of the edge.", "A density-of-states mass is that of one band with both spins which would hold as many carriers.", "The moments are held in their order, which a real crystal may have lost at 300 K. Another order, even of nearly the same energy, can halve or double a heavy mass.", "Values are capped at 50 mₑ. A heavier mass is only rough, and the interpolation's noise can make it far too light.", "In reality an actinide's 5f bands are much changed by spin–orbit coupling and by correlation, which are left out, so the figures for any edge that is made of them are only a rough guide.", "Coordinates of k are in the reciprocal axes of the conventional cell.", "The remaining notes are on the crystal's structure and ground state.", "Nearly all the compounds of Ra from which the hull is built are copies of like elements' compounds, so a missing competing phase is likelier than usual.", "A partly filled 5f shell has several states in r²SCAN, and a calculation can end in one that is up to 0.1 eV per atom above the lowest, with another gap and another ranking of the magnetic orders.", "The ground state's moments on neptunium are the spins alone, without the orbital moments that spin–orbit coupling brings. The real moments on neptunium, and their order, may be quite different, or they may vanish.", "r²SCAN puts the filled 5f levels of neptunium too high and the empty ones too low, so the real gap may be much wider than r²SCAN's, as it was by 1.5 to 2 eV in our tests of three dioxides.", "With spin–orbit coupling a gap in r²SCAN is usually too narrow, so it needn't be nearer the real one than the gap without.", "r²SCAN can choose the wrong magnetic order, or give one to a crystal that really has none."], "caution": "Some of these results are doubtful; see the notes after them.", "values": {"electron_mass_mₑ": 8.2, "electron_masses_by_direction_mₑ": {"along b": 2.8, "at 9° from the normal to the bc plane": "over 50", "at 9° from c": "over 50"}, "electron_density_of_states_mass_mₑ": 14, "effective_density_of_conduction_states_at_300_K_per_cm3": 1.3e+21, "conduction_bottom_at": "zone-boundary point k = (0.5, 0.5, −0.5)", "distance_to_the_next_conduction_band_of_its_spin_eV": 0.0, "distance_to_the_conduction_bottom_of_the_other_spin_eV": 0.28, "hole_mass_mₑ": "over 50", "hole_masses_by_direction_mₑ": {"at 3° from c": "over 50", "at 3° from the normal to the bc plane": "over 50", "along b": "over 50"}, "hole_density_of_states_mass_mₑ": 26, "effective_density_of_valence_states_at_300_K_per_cm3": 3.3e+21, "valence_top_at": "zone-boundary point k = (1, 0, 0)", "distance_to_the_next_valence_band_of_its_spin_eV": 0.65, "distance_to_the_valence_top_of_the_other_spin_eV": 0.66}, "structure": {"cell": {"a": 12.837, "b": 5.483, "c": 7.206, "beta": 102.46}, "sites": [["Ra", "4i", 0.3367, 0, 0.2925], ["Np", "2a", 0, 0, 0], ["P", "4i", 0.3565, 0, 0.7781], ["O", "4i", 0.0324, 0, 0.7731], ["O", "4i", 0.2482, 0, 0.6415], ["O", "4i", 0.448, 0, 0.6761], ["O", "8j", 0.1358, 0.2744, 0.0853]], "relaxed_in": "r²SCAN", "starting_structure": "a guess, made by putting other elements into another crystal's structure, with its cell estimated from like compounds, by learned potentials and a fit to DFT's volumes"}, "ground_state": {"method": "r²SCAN", "program": "dft", "energy_above_hull_meV_per_atom": 0, "magnetic_order": "ferromagnetic", "kind_of_order_is_decided_in_this_method": false}, "notes_on_the_results": {"notes": ["The conduction band comes within 0.02 eV of its bottom at the zone-boundary point k = (0.5, 0.5, 0) too.", "Electrons, whose edge lies at the zone-boundary point k = (0.5, 0.5, −0.5): 2.81 mₑ along b, 200 at 9° from the normal to the bc plane and 270 at 9° from c, with a harmonic mean of 8.24. Their band comes within 0.02 eV of that edge at the zone-boundary point k = (0.5, 0.5, 0), where the gap counts as direct. Their density-of-states mass, that of one band with both spins which would hold as many carriers as all their valleys do, is 13.8 mₑ. At the edge's own wavevector, the next band of its spin lies 0.14 eV higher. Among the states within 0.1 eV of the edge, that vertical distance falls to zero. The other spin's edge lies about 0.28 eV higher.", "The valence band comes within 0.02 eV of its top at the zone-boundary point k = (0.5, 0.5, 0) too.", "Holes, whose edge lies at the zone-boundary point k = (1, 0, 0): 810 mₑ at 3° from c, 9000 at 3° from the normal to the bc plane and 9900 along b, with a harmonic mean of 2100. Their band comes within 0.02 eV of that edge at the zone-boundary point k = (0.5, 0.5, 0), where the gap counts as direct. Their density-of-states mass, that of one band with both spins which would hold as many carriers as all their valleys do, is 26.0 mₑ. At the edge's own wavevector, the next band of its spin lies 0.88 eV lower. Among the states within 0.1 eV of the edge, that vertical distance falls to about 0.65 eV. The other spin's edge lies about 0.66 eV lower.", "HSE06 puts the valence top at zone-boundary point k = (0.5, 0.5, −0.5), so the holes' masses may differ from these.", "The gap of these bands, 1.49 eV, is well under HSE06's, 3.68, so their edges may be other states than the real ones, or have other shapes.", "The remaining notes are on the crystal's structure and ground state.", "The magnetic order is undecided, since the lowest states are too close to rank with confidence.", "The gap depends on the order: in r²SCAN and on the same k-points, another state, with opposed spins and no net moment, has a gap that is 0.06 eV wider."], "on_the_method": {"known_error": "We have no test on magnets or on bands as narrow as its electrons' and holes', whose masses depend strongly on the functional, and whose real carriers often hop as small polarons."}}, "run_times": {"this_property": ["r²SCAN single point with band energies, 6 runs (15 atoms, 240 k-points, spin-polarised): from 63 s (bands at 72 k-points) to 2.2 min (bands at 270 k-points) on 16 vCPUs (Intel Xeon), summing to 9.8 min.", "BoltzTraP2, band interpolation and Boltzmann transport (15 atoms, 6 bands, 605 irreducible k-points): 6 s on 4 vCPUs (AMD EPYC).", "Together these used 2.6 vCPU-hours."]}}